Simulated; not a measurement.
{"film": "amorphous Ga₂O₃", "defect": "one added H", "method": "Plane-wave PAW DFT in VASP 6.6.1, with the potentials In_d, Ga_d_GW, Zn, O and H, at 450 eV, in a periodic amorphous cell of about 72 metal atoms, made self-consistent at the one k-point (¼, ¼, ¼). Each run begins with a rough one in PBEsol, which in a charged cell gives a BRMIX warning, as it starts from neutral atoms. Every run is a single point at a structure that r²SCAN relaxed in our DFT code, in a cell that a learned potential had quenched. A defect's structure is a minimum from a search about one site. It needn't be the lowest there, nor its charge the stable one. The cell has one defect for about 100 O, and a uniform background cancels any charge. Its O are matched to the perfect film's by the least movement, which also names any vacant site, and a distance from the defect is from the nearest of that site and its H. r²SCAN and LAK are meta-GGAs, and HSE06 is a screened hybrid. A hyperfine coupling, as ESR or ENDOR sees it, is between the cell's one unpaired electron and a nucleus, with the atoms at rest, scalar relativity and no spin–orbit coupling. It has an isotropic (Fermi contact) part and a dipolar one, and its principal values include both. The core's polarisation is included for O, and left out for the metals. The nuclear g-factors are 5.586 for ¹H, −0.758 for ¹⁷O, 1.231 for ¹¹⁵In, 1.344 for ⁶⁹Ga and 0.350 for ⁶⁷Zn, from PySCF's table. An atom's spin is that within its own sphere, so the atoms' spins add up to less than one, and H's small sphere holds only about 37% of a neutral H atom's. The spread is the share of the atoms over which the spin lies, by the participation ratio of their spins' sizes. The pattern's standard deviation is that in field of all the ESR lines together, resolved splittings included, from the couplings of all the cell's In, Ga and H, taken as those isotopes, over all directions, at a g of 2 and in a much greater field. It isn't one line's width, and where one nucleus gives most of it, ESR may see separate lines. In, Ga and Zn count as bonded to O within 2.65, 2.35 and 2.5 Å, and to H within 2.45, 2.2 and 2.25, and H to O within 1.3.", "film's_making": "The film is modelled by 8 cubic, periodic and stoichiometric cells of 180 atoms, with no surface and no hydrogen of their own. A learned potential cooled each from a melt, at 10 K/ps from 1,900 to 700 K, at no pressure. r²SCAN relaxed the cells to zero pressure, though a cube keeps a shear stress of about 1 GPa, and aged them: it put a vacancy (neutral, and +2) or a proton at each O, or a hydride beside each metal atom, relaxed, undid that and relaxed again, and kept any form that was over 0.04 eV lower with no O–O or metal–metal bond. A wider search can still find lower ones. A sputtered or ALD film isn't made so, and its structure may differ.", "known_errors": "Such a form is almost never the stable one, and many sites have none. Of about 2,100, 99% lay over the mean of the two neighbouring charges in HSE06, and a neutral H atom by 1.7 to 3.2 eV. In eight small radicals in r²SCAN, each element's largest principal values were on average within 3% of those of PySCF with all electrons. In another, whose spin lies in a p orbital of O, r²SCAN's isotropic part there was 50% too large, and HSE06's 4%. At a Zn with spin in its d shell, the core's term that is left out can exceed the isotropic coupling. In six defects' cells in r²SCAN, four k-points moved the largest isotropic coupling by at most 3%, though in three the gap closed, so a larger cell, which wasn't tried, might not hold the electron so. LAK's and HSE06's values are at r²SCAN's structure, and would differ at their own. No second code has repeated a film.", "lab_check": "Against the largest principal values at ten nuclei, of interstitial Zn in ZnSe, H in CaF₂, muonium in MgO and the radicals ZnH, GaO and InO, HSE06's median miss was 5%, with eight within 30%, which passes our bars of 15% and three quarters. r²SCAN's was 5%, and LAK's 6%. But the only Ga and In among them, in GaO and InO, were 46 and 68% too small in HSE06, 30 and 44% in r²SCAN, and 10 and 12% in LAK. We found no measured coupling of a vacancy, or in a film.", "series": "Hyperfine couplings: added H atoms in amorphous Ga₂O₃", "cell": {"name": "cell 5, site 116", "atoms_with_no_defect": "Ga72 O108", "side_Å": 12.87, "film's_density_g/cm³": 5.26}, "charge": "0", "hydrogen_is": "a hydroxyl", "atoms_within_4_Å_of_the_defect_or_described_below,_by_their_numbers_in_this_cell,_xyz_in_Å": "H 180: 0.00 0.00 0.00; O 117: 0.95 -0.27 0.09; Ga 30: -1.53 1.03 -1.00; Ga 64: 1.68 -0.98 -1.52; Ga 68: 1.57 -0.93 1.90; O 139: -2.54 0.70 0.58; O 98: -0.05 -2.07 1.99; O 100: 0.69 0.58 2.74; Ga 50: 2.64 1.34 -0.07; Ga 8: -0.50 -2.96 0.45; O 121: 0.64 -2.79 -1.04; O 120: 1.46 2.56 0.79; O 156: -0.40 1.68 -2.54; O 102: -2.21 -2.23 0.22; O 144: 2.55 0.67 -1.81; O 131: -1.38 2.96 -0.52; O 172: 3.18 -0.03 1.14; Ga 47: -3.08 -0.93 1.32; O 140: -2.82 0.42 -2.21; O 90: 1.14 -1.21 -3.32; Ga 26: 1.53 2.20 2.63; O 151: -2.24 -0.63 2.99; O 116: -1.69 -2.06 -2.75; O 123: 3.17 -1.94 -1.06; O 111: 2.35 -2.83 1.39; Ga 16: -2.94 2.14 1.64; Ga 15: 0.19 0.67 -3.93; Ga 66: -4.03 1.71 -2.89", "about_this_form": ["In r²SCAN this form's highest filled level lies over the conduction edge or within 0.3 eV of it, so in a larger cell the band may take its electrons."], "electrons": "one more than O²⁻, OH⁻, H⁻ and H₂ need", "spin's_spread": {"r²SCAN": 0.033, "LAK": 0.031, "HSE06": 0.026}, "atom_with_the_most_spin_in_its_sphere": {"r²SCAN": "Ga 30", "LAK": "Ga 30", "HSE06": "Ga 30"}, "nuclei,_which_are_any_H_and_the_atoms_with_the_most_spin_or_contact_density": [{"nucleus": "¹H of atom 180", "neighbours_(and_how_many_O_each_metal_has)": "nearest O at 0.996 and 2.70 Å; its O has Ga at 1.91 Å (5 O), Ga at 2.02 Å (6 O), Ga at 2.33 Å (5 O)", "spin_in_s,_p_and_d": {"r²SCAN": "0.001 0.017 0.000", "LAK": "-0.001 0.020 0.000", "HSE06": "0.000 0.017 0.000"}, "isotropic_coupling_MHz": {"r²SCAN": -1.0, "LAK": -8.3, "HSE06": -6.0}, "principal_values_MHz": {"r²SCAN": [-21.5, -25.0, 43.4], "LAK": [-31.3, -35.0, 41.5], "HSE06": [-27.2, -30.9, 40.2]}}, {"nucleus": "⁶⁹Ga of atom 30", "neighbours": "O at 1.87, 1.90, 1.99 and 2.01 Å; nearest metal Ga at 2.75 Å", "from_the_defect_Å": 2.1, "in_the_perfect_film": "O at 1.89, 1.91, 1.94, 2.00 and 2.02 Å; nearest metal Ga at 2.80 Å", "moved_from_there_Å": 0.39, "spin_in_s,_p_and_d": {"r²SCAN": "0.125 0.098 0.011", "LAK": "0.132 0.101 0.010", "HSE06": "0.137 0.105 0.014"}, "isotropic_coupling_MHz": {"r²SCAN": 2474, "LAK": 2612, "HSE06": 2688}, "principal_values_MHz": {"r²SCAN": [2410, 2412, 2600], "LAK": [2543, 2543, 2751], "HSE06": [2619, 2620, 2825]}}, {"nucleus": "¹⁷O of atom 117", "neighbours_(and_how_many_O_each_metal_has)": "Ga at 1.91 Å (5 O), Ga at 2.02 Å (6 O), Ga at 2.33 Å (5 O); H at 0.996 Å", "from_the_defect_Å": 1.0, "in_the_perfect_film": "Ga at 1.83 Å (5 O), Ga at 1.89 Å (5 O)", "moved_from_there_Å": 0.8, "spin_in_s,_p_and_d": {"r²SCAN": "0.013 0.054 0.000", "LAK": "0.013 0.063 0.000", "HSE06": "0.014 0.054 0.000"}, "isotropic_coupling_MHz": {"r²SCAN": -124, "LAK": -125, "HSE06": -132}, "principal_values_MHz": {"r²SCAN": [-112, -112, -147], "LAK": [-112, -113, -150], "HSE06": [-120, -120, -157]}}, {"nucleus": "¹⁷O of atom 139", "neighbours_(and_how_many_O_each_metal_has)": "Ga at 1.83 Å (4 O), Ga at 1.87 Å (4 O), Ga at 1.90 Å (4 O)", "from_the_defect_Å": 2.7, "in_the_perfect_film": "Ga at 1.83 Å (4 O), Ga at 1.86 Å (4 O), Ga at 1.91 Å (5 O)", "moved_from_there_Å": 0.16, "spin_in_s,_p_and_d": {"r²SCAN": "0.011 0.045 0.000", "LAK": "0.011 0.049 0.000", "HSE06": "0.012 0.046 0.000"}, "isotropic_coupling_MHz": {"r²SCAN": -106, "LAK": -108, "HSE06": -111}, "principal_values_MHz": {"r²SCAN": [-97, -97, -124], "LAK": [-98, -99, -127], "HSE06": [-101, -101, -130]}}, {"nucleus": "⁶⁹Ga of atom 68", "neighbours": "O at 1.94, 1.94, 1.98, 1.99, 2.02 and 2.11 Å; nearest metal Ga at 2.77 Å", "from_the_defect_Å": 2.63, "in_the_perfect_film": "O at 1.91, 1.91, 1.92, 1.96 and 2.14 Å; nearest metal Ga at 2.78 Å", "moved_from_there_Å": 0.15, "spin_in_s,_p_and_d": {"r²SCAN": "0.005 0.002 0.000", "LAK": "0.004 0.002 0.001", "HSE06": "0.004 0.002 0.001"}, "isotropic_coupling_MHz": {"r²SCAN": 101, "LAK": 87, "HSE06": 85}, "principal_values_MHz": {"r²SCAN": [99, 99, 105], "LAK": [85, 86, 92], "HSE06": [83, 83, 89]}}, {"nucleus": "⁶⁹Ga of atom 16", "neighbours": "O at 1.83, 1.83, 1.86 and 1.88 Å; nearest metal Ga at 2.87 Å", "from_the_defect_Å": 3.99, "in_the_perfect_film": "O at 1.83, 1.83, 1.87 and 1.89 Å; nearest metal Ga at 2.86 Å", "moved_from_there_Å": 0.07, "spin_in_s,_p_and_d": {"r²SCAN": "0.005 0.002 0.000", "LAK": "0.004 0.002 0.001", "HSE06": "0.004 0.002 0.001"}, "isotropic_coupling_MHz": {"r²SCAN": 97, "LAK": 88, "HSE06": 81}, "principal_values_MHz": {"r²SCAN": [95, 95, 101], "LAK": [85, 86, 92], "HSE06": [79, 79, 85]}}, {"nucleus": "⁶⁹Ga of atom 66", "neighbours": "O at 1.89, 1.89, 1.90, 1.93 and 1.95 Å; nearest metal Ga at 2.84 Å", "from_the_defect_Å": 5.24, "in_the_perfect_film": "O at 1.89, 1.89, 1.92, 1.93 and 2.01 Å; nearest metal Ga at 2.83 Å", "moved_from_there_Å": 0.2, "spin_in_s,_p_and_d": {"r²SCAN": "0.005 0.001 0.000", "LAK": "0.004 0.001 0.000", "HSE06": "0.004 0.001 0.000"}, "isotropic_coupling_MHz": {"r²SCAN": 90.6, "LAK": 82.4, "HSE06": 76.9}, "principal_values_MHz": {"r²SCAN": [89.4, 89.5, 92.8], "LAK": [81.1, 81.2, 84.9], "HSE06": [75.7, 75.7, 79.3]}}], "ESR_pattern's_standard_deviation_mT": {"whole": {"r²SCAN": 99.4, "LAK": 104.8, "HSE06": 107.7}, "without_the_nucleus_that_adds_most": {"r²SCAN": 10.2, "LAK": 8.6, "HSE06": 7.9}}, "run_times": ["r²SCAN single point with spin, and hyperfine couplings, in VASP (181 atoms): 2,491 s on 16 vCPUs (AMD EPYC).", "LAK single point with spin, and hyperfine couplings, in VASP (181 atoms): 1,674 s on 16 vCPUs (Intel Xeon).", "HSE06 single point with spin, and hyperfine couplings, in VASP (181 atoms): 4,530 s on 32 vCPUs (AMD EPYC)."]}